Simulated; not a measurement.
{"formula": "RbLi6SbO6", "space_group": "R-3m", "property": "spin–orbit splittings at the band edges", "method": {"name": "r²SCAN with spin–orbit coupling", "program": "dft", "known_error": "In our tests on 11 semiconductors with no atom heavier than tellurium, r²SCAN's split-off energies were typically 5% under the measured ones (in Carrier and Wei, arXiv:cond-mat/0403409), while its gaps are usually too narrow, and its spin splittings have had only one test against measurement (Sakano et al., arXiv:1205.3005)."}, "notes": ["The bands, and so the gap, were made self-consistent with spin–orbit coupling, with no atom moved.", "The crystal has an inversion, which with time reversal keeps every level twofold, so no band's spins are split.", "The remaining notes are on the crystal's structure and ground state.", "The gap in r²SCAN is typically 20 to 30% too narrow, by our tests."], "values": {"r²SCAN_gap_without_the_coupling_eV": 4.15, "r²SCAN_gap_with_the_coupling_eV": 4.16, "valence_top_at": "Γ", "conduction_bottom_at": "Γ", "valence_spin_splitting_meV": 0, "valence_spin_splitting_coefficient_α_eV_Å": 0, "conduction_spin_splitting_meV": 0, "conduction_spin_splitting_coefficient_α_eV_Å": 0}, "structure": {"cell": {"a": 8.273, "c": 7.205}, "sites": [["Rb", "3a", 0, 0, 0], ["Li", "18g", 0.343, 0, 0.5], ["Sb", "3b", 0, 0, 0.5], ["O", "18h", 0.1182, 0.8818, 0.6532]], "relaxed_in": "r²SCAN", "starting_structure": "a calculated one, made by putting other elements into a structure from the Materials Project or the Crystallography Open Database and relaxing it with the learned potential PET-OMat"}, "ground_state": {"method": "r²SCAN", "program": "dft", "energy_above_hull_meV_per_atom": 0, "magnetic_order": "none"}, "notes_on_the_results": {"notes": ["Without the coupling, neither edge is a threefold level that lies clear of the other bands, so no split-off energy is given."]}, "run_times": {"this_property": ["r²SCAN+SOC single point with band energies (14 atoms, 80 k-points, with a search for the band edges over many further k-points): 16 s on 16 vCPUs (Intel Xeon)."]}}